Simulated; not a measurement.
{"formula": "NaF2", "space_group": "Immm", "property": "altermagnetism and spin splitting", "method": {"name": "r²SCAN", "program": "dft", "known_error": "Its classing of a given order agreed with a second analysis for all 137 antiferromagnets in our tests, so it is as sure as the calculated order and structure."}, "notes": ["In the calculated order, spins are parallel out to 1.95 Å, and opposed in all of the F–F pairs at 2.34 Å and in half at 2.97 Å. The real crystal's pattern can be another.", "The remaining notes are on the crystal's structure and ground state.", "Where the moments lie on non-metals, the gap in r²SCAN can be far narrower than a hybrid functional's.", "r²SCAN can choose the wrong magnetic order, or give one to a crystal that really has none."], "values": {"is_altermagnet": false, "largest_spin_moment_within_a_sphere_μB": 0.43}, "structure": {"cell": {"a": 4.095, "b": 4.295, "c": 4.296}, "sites": [["Na", "2a", 0, 0, 0], ["F", "4h", 0, 0.2272, 0.5]], "relaxed_in": "r²SCAN", "starting_structure": "a calculated one from the Alexandria database"}, "ground_state": {"method": "r²SCAN", "program": "dft", "energy_above_hull_meV_per_atom": 6, "magnetic_order": "antiferromagnetic"}, "notes_on_the_results": {"notes": ["It isn't an altermagnet, since a translation takes one spin's atoms to the other's, which makes the two spins' bands the same at every k-point. None of the orders that were searched is one.", "The remaining notes are on the crystal's structure and ground state.", "The crystal's relaxation began in space group C2/m with 3 atoms in the primitive cell, and ended within 0.03 Å of the higher symmetry of space group Immm."]}}